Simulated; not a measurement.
{"formula": "Ba3NI3", "space_group": "C2/m", "property": "spin–orbit splittings at the band edges", "method": {"name": "r²SCAN with spin–orbit coupling", "program": "dft", "known_error": "In our tests on 11 semiconductors with no atom heavier than tellurium, r²SCAN's split-off energies were typically 5% under the measured ones (in Carrier and Wei, arXiv:cond-mat/0403409), while its gaps are usually too narrow, and its spin splittings have had only one test against measurement (Sakano et al., arXiv:1205.3005)."}, "notes": ["The bands, and so the gap, were made self-consistent with spin–orbit coupling, with no atom moved.", "The crystal has an inversion, which with time reversal keeps every level twofold, so no band's spins are split.", "Coordinates of k are in the reciprocal axes of the conventional cell.", "The remaining notes are on the crystal's structure and ground state.", "The gap in r²SCAN+rVV10 is typically 20 to 30% too narrow, by our tests."], "structure": {"cell": {"a": 9.543, "b": 14.145, "c": 8.577, "beta": 103.51}, "sites": [["Ba", "4i", 0.1024, 0, 0.3455], ["Ba", "8j", 0.2136, 0.3609, 0.2244], ["N", "4i", 0.1661, 0, 0.6529], ["I", "4g", 0, 0.1662, 0], ["I", "4h", 0, 0.2619, 0.5], ["I", "4i", 0.3879, 0, 0.1542]], "relaxed_in": "r²SCAN+rVV10", "starting_structure": "a calculated one from the Open Quantum Materials Database"}, "values": {"r²SCAN_gap_without_the_coupling_eV": 2.25, "r²SCAN_gap_with_the_coupling_eV": 2.24, "valence_top_at": "zone-boundary point k = (0, 1, 0.5)", "conduction_bottom_at": "Γ", "valence_spin_splitting_meV": 0, "valence_spin_splitting_coefficient_α_eV_Å": 0, "conduction_spin_splitting_meV": 0, "conduction_spin_splitting_coefficient_α_eV_Å": 0}, "ground_state": {"method": "r²SCAN+rVV10", "program": "dft", "energy_above_hull_meV_per_atom": 0, "magnetic_order": "none"}, "notes_on_the_results": {"notes": ["Without the coupling, neither edge is a threefold level that lies clear of the other bands, so no split-off energy is given."]}, "run_times": {"this_property": ["r²SCAN single point (14 atoms, 16 k-points): 10 s on 4 vCPUs (Intel Xeon).", "r²SCAN single point (14 atoms, 84 k-points): 10 s on 16 vCPUs (AMD EPYC).", "r²SCAN single point with band energies (14 atoms, 16 k-points, bands at 52 k-points): 15 s on 16 vCPUs (AMD EPYC).", "r²SCAN single point with band energies (14 atoms, 16 k-points, bands at 20 k-points): 17 s on 4 vCPUs (Intel Xeon).", "r²SCAN+SOC single point with band energies (14 atoms, 16 k-points, with a search for the band edges over many further k-points): 29 s on 16 vCPUs (AMD EPYC).", "Together these used 16 vCPU-minutes."]}}